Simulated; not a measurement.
{"formula": "BaMo2(P2O7)2", "space_group": "C2/c", "property": "lattice thermal conductivity", "of": {"temperature_K": 600}, "method": {"name": "the phonons' Boltzmann equation with three-phonon, four-phonon and isotope scattering but none by spins, and wave-like tunnelling between branches, on forces from r²SCAN+U", "program": "The DFT code, phono3py 4.13 and FourPhonon 1.3, with our own scripts for the force constants", "known_error": "In our test of r²SCAN near 300 K on 7 crystals with such strongly damped phonons, it was typically a factor of 1.4 from the measured value, and mostly too low. None of those was a metal or a magnet, or held hydrogen."}, "notes": ["The conductivity is a mean over directions, for the perfect lattice as it is at 0 K, whether or not that survives to this temperature.", "The force constants were fitted to the forces in 70 randomly displaced supercells, with Born charges found by perturbation theory with PBEsol+U, on the crystal as relaxed in that, with a U of 4.38 eV on Mo.", "The strongest bonds set the cubic forces' share, which says little of a loosely held atom.", "The carriers' medians are weighted by the heat that each mode carries, and that of the free path needn't be the product of the other two. These medians follow whichever modes still carry the heat, so more scattering can raise them.", "Branches are counted from the lowest at each wavevector.", "The phonons' mesh has 90 wavevectors, and a listed mode's share of the heat is that of all its equivalent wavevectors together. The modes nearest Γ also stand for the longer waves that the mesh misses, so their shares, and those of the lowest frequencies, depend on the mesh. The four-phonon rates are sampled at random, so the lifetime and share of a mode that is scattered mostly that way can be far off.", "Tunnelling between branches is in the conductivity, and is left out of the shares of the heat and of the medians.", "The heat capacity and the diffusivity too are the vibrations' alone.", "Wavevectors q are in the reciprocal axes of the conventional cell.", "The remaining notes are on the crystal's structure and ground state.", "The gap in r²SCAN+U may be too narrow, but a U on Mo or W can also open a gap in a crystal that is really a metal.", "r²SCAN+U can choose the wrong magnetic order, or give one to a crystal that really has none."], "caution": "Some of these results are doubtful; see the notes after them.", "values": {"conductivity_W_per_m_K": 1.1, "conductivity_by_axis_W_per_m_K": {"a": 1.2, "b": 0.82, "c": 1.2}, "principal_conductivities_W_per_m_K": [0.82, 1.1, 1.3], "isotopically_pure_conductivity_W_per_m_K": 1.1, "conductivity_in_100_nm_grains_W_per_m_K": 1.0, "conductivity_by_axis_within_one_100_nm_grain_W_per_m_K": {"a": 1.2, "b": 0.81, "c": 1.1}, "frequency_below_which_heat_is_carried_in_100_nm_grains_cm-1": {"50%": 64, "90%": 305}, "percent_of_heat_by_the_lowest_three_branches_in_100_nm_grains": 37, "lattice_thermal_diffusivity_mm2_per_s": 0.4, "isochoric_heat_capacity_MJ_per_m3_K": 2.68, "heat_carriers": {"median_free_path_nm": 3.4, "median_speed_km_per_s": 2.5, "median_lifetime_ps": 1.3, "percent_of_heat_capacity_that_carries_half_the_heat": 0.8}, "frequency_below_which_heat_is_carried_cm-1": {"50%": 59, "90%": 275}, "percent_of_heat_by_frequency_cm-1": {"0 to 100": 70, "100 to 200": 14, "200 to 300": 6, "300 to 400": 3, "400 to 500": 1, "500 to 600": 2, "over 600": 4}, "percent_of_heat_by_branch": {"1": 10, "2": 19, "3": 12, "4": 10, "5": 11, "6": 2, "7 to 126": 36}, "modes_that_carry_the_most_heat": [{"branch": 2, "at": "q = (0, 0, 1/5)", "equivalent_wavevectors": 2, "frequency_cm-1": 25, "speed_km_per_s": 4.1, "lifetime_ps": 14, "percent_of_heat": 10.1}, {"branch": 2, "at": "q = (0, 1/3, 1/5)", "equivalent_wavevectors": 4, "frequency_cm-1": 40, "speed_km_per_s": 3.5, "lifetime_ps": 3.7, "percent_of_heat": 5.2}, {"branch": 1, "at": "q = (0, 0, 1/5)", "equivalent_wavevectors": 2, "frequency_cm-1": 18, "speed_km_per_s": 3.0, "lifetime_ps": 9.4, "percent_of_heat": 3.5}, {"branch": 3, "at": "q = (0, 0, 1/5)", "equivalent_wavevectors": 2, "frequency_cm-1": 33, "speed_km_per_s": 3.8, "lifetime_ps": 5.4, "percent_of_heat": 3.3}, {"branch": 5, "at": "q = (0, 1/3, 1/5)", "equivalent_wavevectors": 4, "frequency_cm-1": 60, "speed_km_per_s": 3.8, "lifetime_ps": 1.5, "percent_of_heat": 2.7}, {"branch": 2, "at": "q = (1/3, 0, 0)", "equivalent_wavevectors": 2, "frequency_cm-1": 33, "speed_km_per_s": 2.5, "lifetime_ps": 5.4, "percent_of_heat": 2.5}, {"branch": 5, "at": "q = (0, 1/3, 0)", "equivalent_wavevectors": 2, "frequency_cm-1": 53, "speed_km_per_s": 4.4, "lifetime_ps": 1.5, "percent_of_heat": 2.2}, {"branch": 1, "at": "q = (1/3, 0, −1/5)", "equivalent_wavevectors": 2, "frequency_cm-1": 30, "speed_km_per_s": 2.6, "lifetime_ps": 3.9, "percent_of_heat": 1.8}], "heat_capacity_weighted_anharmonic_linewidth_percent_of_frequency": 5.7, "cubic_forces_at_classical_thermal_displacements_percent_of_harmonic": 18, "four_phonon_percent_of_heat_carrying_phonons_scattering": 22, "tunnelling_percent_of_conductivity": 56}, "structure": {"cell": {"a": 10.884, "b": 10.68, "c": 9.871, "beta": 103.68}, "sites": [["Ba", "4c", 0.25, 0.25, 0], ["Mo", "4a", 0, 0, 0], ["Mo", "4e", 0, 0.4507, 0.25], ["P", "8f", 0.055, 0.3086, 0.5588], ["P", "8f", 0.2239, 0.0454, 0.301], ["O", "8f", 0.0154, 0.1783, 0.5937], ["O", "8f", 0.0379, 0.402, 0.9018], ["O", "8f", 0.0632, 0.3193, 0.4093], ["O", "8f", 0.1342, 0.0859, 0.1659], ["O", "8f", 0.1622, 0.0131, 0.4182], ["O", "8f", 0.1851, 0.4405, 0.2125], ["O", "8f", 0.1917, 0.3291, 0.6609]], "relaxed_in": "r²SCAN+U (U = 2.7 eV on Mo)", "starting_structure": "a measured one from the Crystallography Open Database"}, "ground_state": {"method": "r²SCAN+U", "program": "dft", "energy_above_hull_meV_per_atom": 0, "magnetic_order": "ferrimagnetic", "kind_of_order_is_decided_in_this_method": false}, "notes_on_the_results": {"notes": ["The direction of the lowest principal value lies along b.", "The forces are those of the ferrimagnetic state that was calculated, at 0 K. Its spins then have less symmetry than the crystal, so the fit averages the force constants over their domains, and misses the harmonic forces by 0.3%. Heat that the spins carry is left out, and so is their scattering of phonons. That scattering would lower the lattice's part, above all where the spins are disordered. In our test at 300 K, MnF₂, MnO and MnTe, and NiO and Fe₂O₃ with a U, came out at 0.7 to 1.4 times their measured conductivities, but Cr₂O₃ at 3.4 times.", "The conductivity would be 15% higher without four-phonon scattering, and unchanged in the relaxation-time approximation.", "Our own correction for the longest sound waves, which phono3py's mesh samples poorly, gives 6% of the conductivity.", "The grains' walls are taken to scatter every phonon. The conductivity in grains includes 0.60 W/(m K) of tunnelling, which was calculated again with the walls' scattering added to the modes' widths. The values by axis within one grain include tunnelling.", "Tunnelling isn't calculated again for the mean values without four-phonon scattering and with one isotope of each element, but is held at 0.60 W/(m K).", "By the fitted force constants, the lowest optical mode at Γ is 31 cm⁻¹, moving the atoms mostly along c, with 80% of its kinetic energy on Ba; and the lowest mode of the waves that double the cell, at the zone-boundary point q = (1, 0, 0), is 17 cm⁻¹, moving the atoms mostly along c, with 87% of its kinetic energy on Ba. Under 40 cm⁻¹ the fit can be off by tens of cm⁻¹, and can hide a weak instability. A mode can be low because its atoms are heavy, so these shares needn't show which atom is held most loosely.", "At 600 K its phonons are strongly damped. Heat then also shifts their frequencies, which is left out, and can change the value by a third or more.", "A separate calculation of its harmonic spectrum, by frozen waves, found no imaginary mode at its own wavevectors.", "The remaining notes are on the crystal's structure and ground state.", "The magnetic order is undecided, since the lowest states are too close to rank with confidence.", "The gap depends on the order: in r²SCAN+U and on the same k-points, another state, with opposed spins and no net moment, has a gap that is 0.08 eV wider."]}, "run_times": {"this_property": ["Drawing of randomly displaced supercells: 6 s on 4 vCPUs (AMD EPYC).", "r²SCAN+U single point, 74 runs (spin-polarised): from 32 s (210 atoms, 1 k-point) to 1.9 min (210 atoms, 4 k-points) on 16 vCPUs (AMD EPYC), summing to 73 min.", "PBEsol+U single point, 2 runs (42 atoms, spin-polarised): 13 s (18 k-points) and 44 s (75 k-points) on 16 vCPUs (AMD EPYC).", "PBEsol+U relaxation (42 atoms, 18 k-points, spin-polarised, 6 steps): 34 s on 16 vCPUs (AMD EPYC).", "PBEsol+U single point with band energies, 2 runs (42 atoms, 75 k-points, spin-polarised): 49 s (bands at 16 k-points) and 2.0 min (bands at 84 k-points) on 16 vCPUs (AMD EPYC).", "PBEsol+U DFPT permittivity and Born charges with their ground state (42 atoms, 18 k-points, further k-points of its own for the field's response, spin-polarised): 2.2 min on 16 vCPUs (AMD EPYC).", "phono3py and FourPhonon, phonon Boltzmann transport with three-phonon scattering and randomly sampled four-phonon processes, after a fit of force constants to given forces (42 atoms, 90 three-phonon q-points): 16 min on 16 vCPUs (AMD EPYC).", "Together these used 26 vCPU-hours."]}}